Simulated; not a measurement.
{"formula": "AgScSnSe3", "space_group": "Pnma", "property": "relaxed structure and formation energy", "method": {"name": "r²SCAN+rVV10", "program": "dft"}, "notes": ["A learned potential took the relaxation's first steps, and DFT finished it. No distortion of lower symmetry was looked for, except any that an order of spins or orbitals brings, so the crystal may be unstable against one.", "The values with spin–orbit coupling rest on a further run, with no atom moved. All the others leave it out.", "The hull is built from a list of measured and predicted phases of these elements, in the same method. Most of those were relaxed by a learned potential and then loosely by DFT, which in a few left the potential's cell as it was.", "In our tests the cohesive energies of 22 transition metals missed by 0.4 eV per atom on average, and a compound carries its elements' errors in proportion.", "A label such as Se1 counts that element's sites, in the structure's order.", "The formation energy is relative to fcc Ag, hcp Sc (ferromagnetic in r²SCAN+rVV10, unlike the real metal; the moments lower that metal by about 40 meV per Sc atom), grey Sn and trigonal Se.", "Our list of phases has no other structure of this formula, so none was compared.", "r²SCAN+rVV10 puts Cu's and Ag's filled d levels too high, so such a compound's gap is typically 0.6 to 1.1 eV too narrow, and can close."], "structure": {"cell": {"a": 12.485, "b": 3.839, "c": 12.303}, "sites": [["Ag", "4c", 0.1932, 0.25, 0.0984], ["Sc", "4c", 0.4843, 0.25, 0.8537], ["Sn", "4c", 0.3236, 0.25, 0.4152], ["Se", "4c", 0.0101, 0.25, 0.1937], ["Se", "4c", 0.2679, 0.25, 0.7894], ["Se", "4c", 0.3953, 0.25, 0.0528]], "relaxed_in": "r²SCAN+rVV10", "before_relaxation": {"source": "a calculated one from the Open Quantum Materials Database", "space_group": "Pnma", "cell": {"a": 12.457, "b": 3.904, "c": 12.459}, "sites": [["Ag", "4c", 0.1929, 0.25, 0.1016], ["Sc", "4c", 0.485, 0.25, 0.8539], ["Sn", "4c", 0.3215, 0.25, 0.4166], ["Se", "4c", 0.009, 0.25, 0.1969], ["Se", "4c", 0.2704, 0.25, 0.7906], ["Se", "4c", 0.3957, 0.25, 0.052]]}}, "values": {"formation_energy_eV_per_atom": -0.935, "energy_above_hull_meV_per_atom": 87, "cohesive_energy_eV_per_atom": 4.09, "band_gap_eV": 0.99, "gap_is_direct": false, "least_direct_gap_eV": 1.23, "density_g_per_cm3": 5.73, "volume_Å3_per_atom": 24.57, "magnetic_order": "none", "formation_energy_with_spin_orbit_eV_per_atom": -0.931, "band_gap_with_spin_orbit_eV": 0.98, "least_direct_gap_with_spin_orbit_eV": 1.22, "dimensions_of_bonding": 3, "is_polar": false, "nearest_neighbours_Å": {"Ag–Se": 2.57, "Sc–Se": 2.69, "Sn–Se": 2.69}, "neighbours": {"Ag": "4 Se (1 at 2.57, 1 at 2.59 and 2 at 3.07 Å, the nearest two 165° apart) and 2 Sn at 2.97 Å [AgSe₄, all to one side, with angles of 77, 78, 91 and 165°]", "Sc": "6 Se at 2.69 to 2.82 Å [ScSe₆ trigonal prism]", "Sn": "3 Se (1 at 2.69 and 2 at 2.72 Å) and 2 Ag at 2.97 Å [SnSe₃, with angles of 90 and 95°]", "Se1": "1 Ag at 2.57 Å, 1 Sn at 2.69 Å and 2 Sc at 2.75 Å", "Se2": "2 Sn at 2.72 Å, 1 Sc at 2.82 Å and 2 Ag at 3.07 Å", "Se3": "1 Ag at 2.59 Å and 3 Sc (1 at 2.69 and 2 at 2.70 Å)"}, "shortest_distances_of_other_pairs_Å": {"Ag–Ag": 3.84, "Sc–Sc": 3.84, "Sn–Sn": 3.84}, "lowest_mixture_of_other_formulas": [{"formula": "Sc2Se3", "space_group": "Fddd", "share_of_atoms": 0.417, "formation_energy_eV_per_atom": -1.976, "structure_is_from": "the Materials Project"}, {"formula": "AgSnSe2", "space_group": "R-3m", "share_of_atoms": 0.333, "formation_energy_eV_per_atom": -0.357, "structure_is_from": "the Materials Project"}, {"formula": "SnSe", "space_group": "Pnma", "share_of_atoms": 0.167, "formation_energy_eV_per_atom": -0.478, "structure_is_from": "the Materials Project"}, {"formula": "Ag", "share_of_atoms": 0.083}], "energy_above_that_mixture_meV_per_atom": 87}, "notes_on_the_results": {"notes": ["Through its 4 Se, Ag shares edges with 2 Sc and 1 Sn, and corners with 2 Ag (Ag–Se–Ag 77°), 3 Sc and 3 Sn. Through its 6 Se, Sc shares edges with 2 Ag and 4 Sc, and corners with 3 Ag and 4 Sn. Through its 3 Se, Sn shares an edge with 1 Ag, and corners with 3 Ag, 4 Sc and 2 Sn (Sn–Se–Sn 90°).", "No moments survive from a start with parallel spins.", "The band gap is indirect, from a point near k = (0.33, 0, 0) to a point near k = (0, 0.43, 0). The least direct gap lies at a point near k = (0.22, 0, 0). Here k is in the reciprocal axes of the conventional cell."], "on_the_method": {"known_error": "On compounds with a large volume per atom in our tests, it missed measured formation enthalpies by 0.06 eV per atom and volumes by 1.7% on average. Its competing phases and elements may have used any of our builds. Put on one zero, their energies agreed within 0.13 meV per atom in nine of ten, but about one magnetic run in fifty ended in another state."}}, "run_times": {"relaxation_and_ground_state": ["The learned potential PET-MAD, first guess at the structure, which DFT may not use (24 atoms): 10 s on 4 vCPUs (Intel Xeon).", "r²SCAN+rVV10 single point, 2 runs (24 atoms): 14 s (20 k-points, spin-polarised) and 38 s (90 k-points) on 16 vCPUs.", "r²SCAN+rVV10 single point (24 atoms, 24 k-points): 36 s on 4 vCPUs (Intel Xeon).", "r²SCAN+rVV10 relaxation (24 atoms, 20 k-points, 7 steps): 46 s on 16 vCPUs (Intel Xeon).", "r²SCAN+rVV10 single point with band energies, 2 runs (24 atoms, 40 k-points): 21 s (bands at 75 k-points) and 23 s (bands at 27 k-points) on 16 vCPUs.", "r²SCAN+rVV10+SOC single point with band energies (24 atoms, 24 k-points, bands at 16 k-points): 31 s on 16 vCPUs (AMD EPYC).", "Together these used 49 vCPU-minutes."]}}